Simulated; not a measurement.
{"step": "Al(C2H5)3* → Al(C2H5)2* + C2H5*", "covered_by": "acac*, 5 in the cell, or 2.5 a nm²", "abbreviations": {"acac": "acetylacetonate, C5H7O2"}, "face": "Al₃Sc(111)", "about": "Part of a network of reactions for the thermal atomic layer deposition of Al3Sc on itself. The slab was cut from the crystal at rev-vdW-DF2's lattice (a = 4.094 Å), and is 7.3 Å thick, with its lowest 50% of atoms held and Al and Sc outermost. In rev-vdW-DF2 it had the lowest surface energy of 9 endings of 5 low-index faces that aren't polar, each in its smallest cell, at chemical potentials midway between those of the film's equilibria with its two neighbouring solids. In rev-vdW-DF2's tests of this slab with Cl, CO and an adatom, a finer k-mesh than the energies' moved an energy of adsorption by up to 0.03 eV (2.3%), a wider cell (where the site was the same) by 0.04 eV (2.8%), and more held layers by 0.11 eV (7.6%), where the percentages are of those energies' mean size.", "method": "Plane-wave PAW DFT in our DFT code. rev-vdW-DF2 made the structures and vibrations, from starts that learned potentials proposed, and r²SCAN+rVV10, optB88-vdW and RPBE are single points on those structures. optB88-vdW is close kin to rev-vdW-DF2, so their agreement shows little. RPBE has no dispersion, so it binds large fragments too weakly, to the slab and to each other. A star marks what is adsorbed. Energies are electronic, with no zero-point energy unless they say so. PET-MAD ran with D3 dispersion. The slab is Al84Sc28, with its lowest 56 atoms held, in a cell of 2.03 nm² by 25 Å, with a dipole correction. Its k-mesh is 2×2 shifted for structures and 2×2 shifted for energies, which are extrapolated from a Gaussian smearing of 0.2 eV. Each energy had a search for lower electronic states. rev-vdW-DF2's also tested for a magnet, and the other methods have spin only where it found one. In a bond or a structure the slab's atoms are marked (s) and the layer's (l), and z is from the slab's highest atom under the layer alone. Atoms count as bonded within 1.22 times the sum of their covalent radii plus 0.1 Å, and hollows of different stacking aren't told apart. Wavenumbers are with the slab held still, so by the reduced mass the stretch of a bond to one of its atoms is too low, by up to about half where that atom is much the lighter. The layer is held still too, so the stretch of a heavy atom's bond to one of its light atoms can be several times too low. The layer's copies are spectators, and whatever the equation names is added to them. Every structure has that same count, which stay whole on the slab but are arranged anew, and its energy is taken against the layer alone, as its own search arranged it, which needn't be the lowest way. What is added can squeeze the spectators into the rest of a small cell, which can cost more than on a wide face at this coverage. Only a metal atom that is added, bare or in a complex, may bond to spectators, and not if one of its ligands is their like. Any other bond to one counts as another species, and so as another step. Whether such a layer would form, or last at a process's temperature, isn't tested here. Each reactant and product is at its lowest found, in a cell of its own with the whole layer. But Al(C2H5)3* was sought by landing the free molecule, so a lower form may lie behind a barrier. A path may pass through such a form, and the values still count from the given one.", "the_layer_alone_in_rev-vdW-DF2": {"copies_by_their_bonds": {"C to 1 Al; O to 1 Al and 1 Sc (×2)": 3, "C to 1 Al; O to 1 Al and 1 Sc; O to 2 Al and 1 Sc": 1, "O to 1 Al and 1 Sc; O to 1 Sc": 1}}, "search": "The learned potential PET-MAD began 18 scans and 40 guesses with the bonds half made, tried tops in 80 further arrangements of the spectators, and refined the lowest. DFT tried 3 of its lowest paths, and a lower one may exist. Moves between sites, of the spectators too, are taken to be faster than the step.", "known_errors": ["Against 15 barriers of small molecules on Ru, Rh, Ir and NiAl, derived from measurements (three are those of functionals that match molecular beams, one of them RPBE), the mean absolute error was 0.41 eV (46% of the mean size) in rev-vdW-DF2, 0.50 (55%) in r²SCAN+rVV10, 0.35 (39%) in optB88-vdW and 0.16 (18%) in RPBE. On average rev-vdW-DF2 put the 7 from the gas 0.56 eV (77%) too low, the 5 splittings on the surface 0.29 eV (31%) too low and the 3 recombinations 0.28 eV (22%) too high. In rev-vdW-DF2, 29 differences between them of over 0.2 eV (0.87 on average) were 58% off, and 86% had the right sign. So rev-vdW-DF2 missed our pass mark (0.2 eV and 25%, with differences under 50% off and 85% right in sign). RPBE met it. Trends between faces are barely tested. No measured case had a halogen, a precursor or a large ligand, or was on Mo or a silicide.", "In all 26 whole reactions that were checked against tabulated enthalpies (of metal halides, carbonyls and RuO₄), all four methods put the way from the gaseous precursor to the film too far uphill, by a mean 1.6 to 1.9 eV a molecule (47% to 57% of the mean size). Their spread doesn't show this error, and how it's shared among the steps is unknown.", "That check is of clean faces. Among spectators only two values were checked, water's binding among O on Ru and CO's barrier to burning among O on Rh (with 0.44 of a layer, against the measured 0.5), and the mean absolute error was 0.18 eV (20% of the mean size) in rev-vdW-DF2, 0.33 (37%) in r²SCAN+rVV10, 0.18 (21%) in optB88-vdW and 0.27 (30%) in RPBE. These are too few for a pass.", "A lower arrangement may exist. A fragment that is no step's reactant has seldom had such a start.", "Of 161 random states and tops on covered faces, a search twice as long from another seed found one lower by over 0.1 eV for 29 (18%), by 1.12 eV at most, and only a higher one for 25. It found one for 1 of the 2 that had none.", "In 14 random cases with no spin in the narrower cells, VASP's r²SCAN+rVV10 gave the saddles' heights over their two ends within 0.008 eV of this program's on average (1.0% of their mean size), and 0.04 eV at worst."], "outcome": "The top is a saddle that was converged on DFT's forces, with a negative curvature along its mode. DFT relaxations from its two sides gave the structures before and after it. Those could stop at 0.05 eV/Å, so either may be a shelf and no true minimum.", "top_above_the_reactants_eV": {"covered": {"rev-vdW-DF2": 0.66, "r²SCAN+rVV10": 0.67, "optB88-vdW": 0.62}, "clean": {"rev-vdW-DF2": 0.18, "r²SCAN+rVV10": 0.13, "optB88-vdW": 0.21, "RPBE": 0.24}}, "top_above_the_free_molecule_eV": {"covered": {"rev-vdW-DF2": -0.58, "r²SCAN+rVV10": -0.63, "optB88-vdW": -0.8, "RPBE": 2.15, "range": "2.95 eV, 284% of their mean size (0.22 eV without RPBE)", "signs": "differ, but only by RPBE's"}, "clean": {"rev-vdW-DF2": -1.25, "r²SCAN+rVV10": -1.34, "optB88-vdW": -1.27, "RPBE": 0.19}}, "rise_of_the_top_from_the_clean_face_eV": {"rev-vdW-DF2": 0.67, "r²SCAN+rVV10": 0.71, "optB88-vdW": 0.48, "RPBE": 1.96, "range": "1.48 eV, 155% of their mean size (0.23 eV without RPBE)", "signs": "agree"}, "rates": {"about": "By transition-state theory, at kT/h over the highest in free energy of the top and the two sides, with no tunnelling, diffusion or count of equivalent paths. Where two fragments meet, a constant is per site, and is to be multiplied by both coverages. The adsorbate's atoms vibrate harmonically on a rigid slab, with imaginary modes and those under 50 cm⁻¹ raised to that, which understates the entropy of what is loosely bound. They leave out the layer's own vibrations and the entropy of its arrangements. The products apart have no energy here, so no rise to them is counted.", "°C": [200, 300, 400], "forward": {"rev-vdW-DF2_zero_point_change_to_the_top_eV": -0.02, "rev-vdW-DF2_prefactor_over_the_top_at_300_°C_per_s": "2.3e+12", "log10_rate_constant_per_s": {"rev-vdW-DF2": [5.6, 6.8, 7.6], "r²SCAN+rVV10": [5.4, 6.7, 7.5], "optB88-vdW": [6.0, 7.2, 8.0], "RPBE": [1.7, 3.6, 4.9], "range": [4.3, 3.6, 3.1], "range_without_RPBE": [0.6, 0.5, 0.5]}}, "from_the_gas": {"about": "Of an ideal gas that is trapped at every collision, and then either leaves or takes this step, on 15 sites a nm². It assumes a free way to where the path begins, which may be a ready hole in the layer, so the real chance may be orders of magnitude lower.", "collisions_per_site_and_s_at_10_Pa": [7600.0, 6900.0, 6300.0], "log10_chance_per_collision_if_the_way_in_is_free": {"rev-vdW-DF2": [-0.8, -1.6, -2.2], "r²SCAN+rVV10": [-0.4, -1.2, -1.9], "optB88-vdW": [0.0, -0.2, -0.7], "RPBE": [-29.7, -25.6, -22.6], "range": [29.7, 25.4, 21.9], "range_without_RPBE": [0.8, 1.4, 1.5]}}}, "in_rev-vdW-DF2": {"apart": {"Al(C2H5)3*": "Al to 1 Al and 1 Sc; C to 1 Sc; H to 1 Sc"}, "along_the_path": {"before": {"eV_against_the_top_on_the_structures_mesh": -0.74, "parting_Al1–C16_Å": 2.05, "bonded": "Al to 1 Al and 1 Sc; C to 1 Sc; H to 1 Sc"}, "top": {"eV_against_the_top_on_the_structures_mesh": 0.0, "parting_Al1–C16_Å": 2.93, "bonded": "Al to 1 Al; C to 1 Sc; Al to a spectator's O"}, "after": {"eV_against_the_top_on_the_structures_mesh": -0.69, "parting_Al1–C16_Å": 4.32, "bonded": "Al to 2 Al and 1 Sc; C to 1 Al and 1 Sc; Al to a spectator's O"}}, "at_the_top": {"bonds_to_the_slab_Å": {"Al1–Al(s)": [2.68], "C16–Sc(s)": [2.27]}, "own_bonds_Å": {"Al1–C2": 2.0, "C2–C5": 1.54, "Al1–C9": 2.01, "C9–C12": 1.53, "C16–C19": 1.53}, "bader_charge_e": -0.06, "bader_charges_e": {"Al1": 2.06, "C2": -0.63, "C5": 0.03, "C9": -0.63, "C12": 0.03, "C16": -0.44, "C19": 0.02}, "work_function_eV": {"the_layer_alone": 3.25, "with_it": 3.38}, "wavenumbers_cm-1": "35i 43 61 72 86 106 120 124 129 159 180 186 194 203 216 244 278 294 362 424 498 581 605 616 838 889 898 910 929 936 976 983 987 1107 1166 1171 1194 1209 1214 1342 1351 1351 1359 1388 1390 1424 1431 1438 1445 1449 1455 2735 2854 2896 2901 2915 2933 2939 2942 2946 2953 2958 2972 2975 2979 2992", "to_the_nearest_spectators_Å": ["Al1–O(l) 2.08", "H22–H(l) 2.08", "H4–H(l) 2.17"], "structure_Å": "Al1 0.00 0.00 2.07; C2 0.56 1.67 3.01; H3 1.46 2.06 2.51; H4 -0.22 2.42 2.81; C5 0.82 1.57 4.52; H6 1.60 0.83 4.76; H7 1.15 2.54 4.95; H8 -0.09 1.27 5.07; C9 -0.60 -1.66 3.02; H10 -1.64 -1.84 2.69; H11 -0.03 -2.50 2.59; C12 -0.55 -1.71 4.55; H13 -1.18 -0.93 5.01; H14 -0.90 -2.68 4.95; H15 0.47 -1.55 4.94; C16 -2.70 1.11 2.35; H17 -2.19 0.37 2.99; H18 -3.66 0.59 2.08; C19 -3.03 2.36 3.17; H20 -2.11 2.92 3.44; H21 -3.55 2.13 4.12; H22 -3.67 3.05 2.60; Al(s) -0.72 -0.48 -0.47; Sc(s) -2.65 1.46 0.11; O(l) 1.78 -0.57 1.14; H(l) -3.49 5.12 2.71; H(l) -0.29 4.54 3.28"}}, "notes": ["Some of the clean face's values are from a cell of another width.", "In RPBE the reactant lies above the free molecule at this structure, so barriers and rates from that state mean little there."], "doubts": ["The barrier to getting through the layer from the gas has no estimate here, and may be what limits this step."], "run_times": ["a search for a fragment's layers with the learned potential PET-MAD (252 atoms): 11,792 s on 16 vCPUs (AMD EPYC).", "anneals by molecular dynamics, and relaxations with a learned potential, and not DFT (182 atoms): 120 s on one shared H100.", "relaxations with a learned potential, and not DFT (182 atoms): 3 s on one shared H100.", "rev-vdW-DF2 relaxation of a slab in our DFT code, 5 runs (182 atoms): 227 to 608 s each on 16 vCPUs (AMD EPYC, Intel Xeon).", "rev-vdW-DF2 single point on a slab in our DFT code, with a search for lower electronic states, 4 runs (182 to 204 atoms): 84 to 642 s each on 16 vCPUs (AMD EPYC, Intel Xeon).", "a search for a fragment's poses with the learned potential PET-MAD (134 atoms): 2,433 s on 16 vCPUs (Intel Xeon).", "a search for a step's saddles with the learned potential PET-MAD, 2 runs (134 to 204 atoms): 3,058 to 7,214 s each on 16 vCPUs (Intel Xeon).", "a search for a fragment's poses among spectators with the learned potential PET-MAD (204 atoms): 3,757 s on 16 vCPUs (AMD EPYC).", "rev-vdW-DF2 search for a saddle and its ends in our DFT code, with the learned potential PET-MAD choosing the steps (204 atoms): 2,020 s on 16 vCPUs (AMD EPYC).", "r²SCAN+rVV10 single point on a slab in our DFT code, with a search for lower electronic states, 2 runs (182 to 204 atoms): 177 to 348 s each on 16 vCPUs (Intel Xeon).", "optB88-vdW single point on a slab in our DFT code, with a search for lower electronic states, 2 runs (182 to 204 atoms): 55 to 167 s each on 16 vCPUs (AMD EPYC, Intel Xeon).", "RPBE single point on a slab in our DFT code, with a search for lower electronic states, 2 runs (182 to 204 atoms): 36 to 89 s each on 16 vCPUs (AMD EPYC, Intel Xeon).", "rev-vdW-DF2 force constants of an adsorbate by finite differences in our DFT code, 4 runs (204 atoms): 984 to 2,064 s each on 16 vCPUs (AMD EPYC, Intel Xeon)."]}